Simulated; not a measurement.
{"formula": "TlCdAlF6", "space_group": "Imma", "property": "relaxed structure and formation energy", "method": {"name": "r²SCAN", "program": "our DFT code", "known_error": "On oxides and halides in our tests, it missed measured formation enthalpies by 0.07 eV per atom and volumes by 1% on average. Its competing phases and elements may have used any of our builds. Put on one zero, their energies agreed within 0.13 meV per atom in nine of ten, but about one magnetic run in fifty ended in another state."}, "notes": ["A learned potential took the relaxation's first steps, and DFT finished it. No distortion of lower symmetry was looked for, except any that an order of spins or orbitals brings, so the crystal may be unstable against one.", "The values with spin–orbit coupling rest on a further run, with no atom moved. All the others leave it out. In our tests on six compounds, our DFT code and VASP differed by 0.01 eV per atom on average in the coupling's effect on the formation energy.", "The hull is built from a list of measured and predicted phases of these elements, in the same method. Most of those were relaxed by a learned potential and then loosely by DFT, which in a few left the potential's cell as it was.", "Without spin–orbit coupling, which lowers free atoms of Tl, Pb, Bi and Po, the cohesive energy is too high.", "A label such as F1 counts that element's sites, in the structure's order.", "The formation energy is relative to hcp Tl, hcp Cd, fcc Al and F₂ molecules.", "Our list of phases has no other structure of this formula, so none was compared.", "Without spin–orbit coupling, the gap in r²SCAN of a halide of Tl or Pb is typically about 10% too narrow.", "With spin–orbit coupling a gap in r²SCAN is usually too narrow, so it needn't be nearer the real one than the gap without."], "values": {"formation_energy_eV_per_atom": -2.995, "energy_above_hull_meV_per_atom": 12, "cohesive_energy_eV_per_atom": 4.33, "band_gap_eV": 5.13, "gap_is_direct": false, "least_direct_gap_eV": 5.19, "density_g_per_cm3": 5.71, "volume_Å3_per_atom": 14.78, "magnetic_order": "none", "formation_energy_with_spin_orbit_eV_per_atom": -2.971, "band_gap_with_spin_orbit_eV": 5.02, "least_direct_gap_with_spin_orbit_eV": 5.08, "dimensions_of_bonding": 3, "is_polar": false, "nearest_neighbours_Å": {"Al–F": 1.8, "Cd–F": 2.17, "Tl–F": 2.83}, "neighbours": {"Tl": "9 F (1 at 2.83, 4 at 3.02 and 4 at 3.10 Å) [3 more F at 3.59 to 3.66 Å]", "Cd": "6 F (2 at 2.17 and 4 at 2.30 Å) [CdF₆ octahedron, angles 72 to 108°]", "Al": "6 F at 1.80 Å [AlF₆ octahedron]", "F1": "2 Al at 1.80 Å (170° apart)", "F2": "2 Cd at 2.17 Å (119° apart) and 1 Tl at 2.83 Å", "F3": "1 Al at 1.80 Å, 1 Cd at 2.30 Å (Al–F–Cd 122°) and 2 Tl at 3.02 and 3.10 Å"}, "shortest_distances_of_other_pairs_Å": {"Al–Al": 3.59, "Cd–Al": 3.59, "Cd–Cd": 3.74, "Tl–Al": 3.94}, "lowest_mixture_of_other_formulas": [{"formula": "TlAlF4", "space_group": "C2/c", "share_of_atoms": 0.667, "formation_energy_eV_per_atom": -3.263, "structure_is_from": "the Materials Project"}, {"formula": "CdF2", "space_group": "Fm-3m", "share_of_atoms": 0.333, "formation_energy_eV_per_atom": -2.495, "structure_is_from": "the Materials Project"}], "energy_above_that_mixture_meV_per_atom": 12}, "structure": {"cell": {"a": 7.173, "b": 7.473, "c": 9.928}, "sites": [["Tl", "4e", 0, 0.25, 0.6031], ["Cd", "4a", 0, 0, 0], ["Al", "4c", 0.25, 0.25, 0.25], ["F", "4e", 0, 0.25, 0.2347], ["F", "4e", 0, 0.25, 0.8883], ["F", "16j", 0.2412, 0.0806, 0.3781]], "relaxed_in": "r²SCAN", "before_relaxation": {"source": "a calculated one from the Alexandria database", "space_group": "Imma", "cell": {"a": 7.303, "b": 7.609, "c": 10.189}, "sites": [["Tl", "4e", 0, 0.25, 0.6095], ["Cd", "4a", 0, 0, 0], ["Al", "4c", 0.25, 0.25, 0.25], ["F", "4e", 0, 0.25, 0.2439], ["F", "4e", 0, 0.25, 0.8876], ["F", "16j", 0.2472, 0.0812, 0.3766]]}}, "notes_on_the_results": {"notes": ["Through its 9 F, Tl shares faces with 2 Tl, edges with 4 Cd and 2 Al, and corners with 2 Cd and 4 Al. Through its 6 F, Cd shares edges with 4 Tl, and corners with 2 Tl, 2 Cd (Cd–F–Cd 119°) and 4 Al. Through its 6 F, Al shares edges with 2 Tl, and corners with 4 Tl, 4 Cd and 2 Al (Al–F–Al 170°).", "No moments survive from a start with parallel spins.", "The band gap is indirect, from a point near k = (0, 0.5, 0) to the zone-boundary point k = (0.5, 0, 0.5). The least direct gap lies at the zone-boundary point k = (0.5, 0, 0.5). Here k is in the reciprocal axes of the conventional cell."]}, "run_times": {"relaxation_and_ground_state": ["The learned potential PET-MAD, first guess at the structure, which DFT may not use (18 atoms): 12 s on 4 vCPUs (AMD EPYC).", "Our DFT code, r²SCAN single point, 2 runs (18 atoms): 8 s (3×3×3 k-mesh) and 15 s (45 k-points, spin-polarised) on 4 vCPUs (AMD EPYC).", "Our DFT code, r²SCAN relaxation, 2 runs (18 atoms): 8 s (144 k-points, 2 steps) and 11 s (45 k-points, 7 steps) on 16 vCPUs (AMD EPYC).", "Our DFT code, r²SCAN single point with band energies (18 atoms, 45 k-points, bands at 55 k-points): 8 s on 16 vCPUs (AMD EPYC).", "Our DFT code, r²SCAN single point with band energies (18 atoms, 45 k-points, bands at 23 k-points): 13 s on 4 vCPUs (AMD EPYC).", "Our DFT code, r²SCAN+SOC single point with band energies, 2 runs (18 atoms, 3×3×3 k-mesh): 9 s (bands at 12 k-points) and 14 s (with a search for the band edges over many further k-points) on 16 vCPUs (AMD EPYC).", "Together these used 17 vCPU-minutes."]}}